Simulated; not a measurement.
{"formula": "KZnF3", "space_group": "Pm-3m", "property": "the electronic and static permittivities, Born charges and optical vibrations at Γ", "method": {"name": "the dielectric response, starting from the crystal as relaxed in revPBE+D3", "program": "our DFT code", "run_in": "revPBE+D3", "as_run": ["Our DFT code calculated the response to a field and the vibrations at Γ by perturbation theory in revPBE+D3, for the relaxed crystal."], "by_quantity": ["birefringence: revPBE+D3, of the electrons alone, at long wavelengths; in size", "refractive index: revPBE+D3, of the electrons alone, at long wavelengths"], "in_general": "Perturbation theory gives the electronic permittivity and, except in most magnets, the Born charges. Where it can't take the ground state's functional, another stands in. Harmonic vibrations give the ions' part. Against measurements, r²SCAN's electronic permittivity was typically 5% off (HSE06's 2%), at worst 31% high or 66% low, and the top frequency 3%. Across 120 crystals, r²SCAN's static permittivity was typically 4% off below 20, and 21% above. Our DFT code gives the electrons' response and force constants. A repeat uses VASP. Our own scripts take slopes where runs give only forces or Berry phases, impose symmetry and sum rules, find the modes, and apply Gonze and Lee's formulas."}, "notes": ["Our DFT code calculated the response to a field and the vibrations at Γ by perturbation theory in revPBE+D3, for the relaxed crystal."], "values": {"electronic_permittivity": 2.35, "static_permittivity": 9.7, "refractive_index": 1.531, "birefringence": 0, "lowest_optical_vibration_at_Γ_in_cm⁻¹": 123, "highest_vibration_at_Γ_without_the_longitudinal_shift_in_cm⁻¹": 385, "highest_vibration_at_Γ_with_the_longitudinal_shift_in_cm⁻¹": 461}, "structure": {"cell": {"a": 4.128}, "sites": [["K", "1a", 0, 0, 0], ["Zn", "1b", 0.5, 0.5, 0.5], ["F", "3c", 0, 0.5, 0.5]], "relaxed_in": "revPBE+D3", "starting_structure": "a measured one from the Crystallography Open Database"}, "notes_on_the_results": {"notes": ["Electronic permittivity ε∞, with the ions held: 2.35. Well below the gap and above the vibrations, the mean gives a refractive index of 1.531.", "Born charges in e, as means over directions: K +1.19, Zn +2.35, F −1.18 (principal values −1.76, −0.89 and −0.89).", "Static permittivity, with the ions free and the cell held: 9.67. Of the 7.33 that the ions add to the mean, 4.08 comes from the vibration at 174 cm⁻¹ (kinetic energy 59% F and 41% Zn), 2.62 from that at 123 cm⁻¹ (76% K, 13% F and 11% Zn) and 0.63 from that at 385 cm⁻¹ (92% F). The polar vibrations' mean frequency, weighted by what each adds and taken over inverse squares, is 153 cm⁻¹.", "Optical vibrations at Γ, without the longitudinal shift, in cm⁻¹: 123* (×3), 148 (×3), 174* (×3), 385* (×3). Those marked * are infrared-active. The lowest one's kinetic energy is 76% K, 13% F and 11% Zn, and the highest one's 92% F. With the field that a long polar wave brings, the highest frequency in any direction is 461 cm⁻¹, and that vibration's kinetic energy is 80% F and 18% Zn."]}, "run_times": {"this_calculation": ["Our DFT code, revPBE+D3 DFPT Γ-point phonons, permittivity and Born charges with their ground state (5 atoms, 128 k-points): 17 s on 4 vCPUs (AMD EPYC)."]}}